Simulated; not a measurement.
{"formula": "W3P", "space_group": "I-42m", "property": "plasma frequency and Fermi velocity", "method": {"name": "r²SCAN", "program": "The DFT code and BoltzTraP2 26.3.1", "known_error": "In our tests on 28 metals, its plasma frequencies missed the measured ones by 13% in the median and were mostly too high, most of all in the magnets Fe and FeSn, at 1.7 and 2.6 times the measured."}, "notes": ["BoltzTraP2 interpolated the bands from 1076 irreducible k-points. The sums over the Fermi surface are at 300 K, without spin–orbit coupling. The plasma frequency is Drude's, unscreened. All electrons are taken to have one mean free path λ, which isn't calculated. Correlations that make electrons heavier are left out."], "values": {"plasma_frequency_eV": 2.86, "rms_fermi_velocity_1e5_m_per_s": 2.82, "resistivity_times_mean_free_path_1e-16_ohm_m2": 18.3, "lowest_plasma_frequency_eV": 2.67, "highest_plasma_frequency_eV": 3.21, "resistivity_times_mean_free_path_along_best_axis_1e-16_ohm_m2": 14.1, "resistivity_times_mean_free_path_along_worst_axis_1e-16_ohm_m2": 21.5}, "structure": {"cell": {"a": 9.824, "c": 4.822}, "sites": [["W", "8f", 0.3542, 0, 0], ["W", "8i", 0.0938, 0.0938, 0.2336], ["W", "8i", 0.1997, 0.1997, 0.7285], ["P", "8g", 0.2921, 0, 0.5]], "relaxed_in": "r²SCAN", "starting_structure": "a calculated one from the Materials Project"}, "ground_state": {"method": "r²SCAN", "program": "dft", "energy_above_hull_meV_per_atom": 104, "magnetic_order": "none"}, "notes_on_the_results": {"notes": ["The plasma frequency is 2.67 eV in the ab plane and 3.21 along c, with a root mean square of 2.86.", "The resistivity times λ is 21.5 × 10⁻¹⁶ Ω m² in the ab plane and 14.1 along c, with a harmonic mean of 18.3.", "The remaining notes are on the crystal's structure and ground state.", "The crystal's relaxation began in space group I-4 with 16 atoms in the primitive cell, and ended within 0.03 Å of the higher symmetry of space group I-42m."]}, "run_times": {"this_property": ["r²SCAN single point with band energies, 7 runs (16 atoms, 180 k-points): from 12 s (bands at 50 k-points) to 1.7 min (bands at 1,076 k-points) on 16 vCPUs (AMD EPYC), summing to 5.0 min.", "BoltzTraP2, band interpolation and Boltzmann transport, 4 runs (16 atoms, 7 bands): from 3 s (50 irreducible k-points) to 7 s (1,076 irreducible k-points) on 4 vCPUs (AMD EPYC), summing to 17 s.", "Together these used 81 vCPU-minutes."]}}